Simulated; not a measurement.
{"what": "The passage of one Ca atom through monolayer 1H-MoTe₂ with one Te vacancy in the upper face.", "series": ["Metals through monolayer 1H-MoTe₂ with one Te vacancy in the upper face (the metal changes)", "Ca through openings in monolayer 1H-MoTe₂ (the opening changes)", "Ca through sheets with one chalcogen vacancy in the upper face (the sheet changes)"], "method": "Plane-wave PAW DFT in our DFT code, with a smooth cutoff about 450 eV, Gaussian smearing of 0.01 eV, a dipole correction and a search for lower electronic states at each minimum and top. Structures, and every value that names no other method, are from r²SCAN+rVV10 on Γ alone, at its own lattice constant. The values of HSE06+rVV10, rev-vdW-DF2, RPBE are single points at those structures, and not their own minima or saddles. HSE06's rVV10 has our DFT code's own fitted damping. RPBE has no dispersion. Each value under energies includes the change that r²SCAN+rVV10 gave on a Γ-centred 3×3 k-mesh. The periodic cell is neutral, with one guest, and the sheet free-standing, with no substrate, metal film or field. Energies are static, with no zero-point or thermal terms, and with collinear spin and no spin–orbit coupling.", "search": "The learned potential PET-MAD-S 1.6 proposed the structures: it dropped the atom on up to ten spots of each face (or of one, where they're alike) and put it at 16 random places in the sheet, all within 2.6 Å of the defect's middle, and relaxed 12 ways through, of which 2 had their minima relaxed in DFT. The minima and tops given here were then relaxed in r²SCAN+rVV10, with every atom free and the cell fixed, the tops by a climbing elastic band. The atom was also dropped into the widest channel in r²SCAN+rVV10 itself. The path is the lowest over all those hops, which may be joined through copies by symmetry. Hops that looked far lower than the highest weren't climbed. No path was tried on which the atom stays behind in place of one of the sheet's, so a lower route may exist.", "lab_check": "The barriers are unchecked, as we found no measured one for a metal's passage through a known opening. Against related measurements, mostly on supported sheets or bulk crystals, r²SCAN+rVV10 missed two of our marks. Taking a top under the free atom's energy plus 0.3 eV as passable, it gave 4 of 5 reported outcomes (3 of them inferred with DFT's help), but not the only one that was blocked, Au at bilayer silica. For K on graphene it gave a binding 46% (0.46 eV) stronger, and a height just over 7% lower, than those on graphite, against marks of 25% and 7%. It met our marks on 6 bond lengths in graphene's holes (1.2% off on average; 4 are EXAFS fits of N-doped carbon powders) and on adatoms' sites and magnetism (5 of 6 right, but not Co's site).", "known_errors": "The search can miss a lower path or minimum. A second one, with other random starts and twice the effort, moved 5 of 58 random cases' barriers by over 0.1 eV: one down by 0.4 eV (53%), and four up by 8 to 14%. Another learned potential led DFT to a barrier over 0.1 eV lower in 2 of 27 (by 4 to 5%), and to such a deeper minimum in 1 of 28 (by 7% of its binding). Cells about twice as large moved 10 barriers by 0.05 eV on average (1.5% of their mean, but 45% of the smallest), and their binding energies by up to 7%, though the cases that depend most on the k-mesh weren't among them. In 4 cases VASP, on the same structures, differed by up to 0.02 eV in the barrier (at most 8%) and up to 0.13 eV in the binding energy (29% of that one).", "definitions": "A minimum counts if the guest has pulled none of the sheet's atoms from its place and lies within 3.4 Å of the defect's axis, or else only where no other was found. A landing is the lowest such one that an atom dropped from that side relaxed into, which can lie within the sheet, or at which the proposed paths stopped at over 2.3 Å from the middle on that side, if the way from there has the same top. A barrier is the path's top over that landing, so it leaves out the energy to get away again afterwards. The binding energy is the free atom's and the empty sheet's, less that of the deepest minimum that counts, which needn't lie on the path. A height is over the sheet's middle plane, as that lies about the atom. The solid metal is fcc Ca.", "empty_sheet": {"cell": "Mo21Te41", "unstrained_lattice_constant_A": 3.54, "faces_are_alike": false, "widest_straight_channel_radius_to_the_nuclei_A": 1.93, "cell_moment_muB": {"r²SCAN+rVV10": 0.0, "HSE06+rVV10": 0.0, "rev-vdW-DF2": 0.0, "RPBE": 0.0}, "highest_filled_and_lowest_empty_level_from_the_upper_vacuum_eV": {"r²SCAN+rVV10": [-5.1, -4.12], "HSE06+rVV10": [-5.35, -3.97]}, "about": "This is the lowest form that was found from starts near the plain cut. One whose atoms have hopped to other sites could be lower.", "largest_move_as_the_opening_relaxed_A": 0.22}, "free_atom_moment_muB": {"r²SCAN+rVV10": 0.0, "HSE06+rVV10": 0.0, "rev-vdW-DF2": 0.0, "RPBE": 0.0}, "outcome": "In r²SCAN+rVV10 the cell's moment is 2 μB at the upper landing and 0 at the top, so the barrier assumes that the spin changes freely on the way.", "energies": {"barrier_from_above_eV": {"r²SCAN+rVV10": 3.98, "HSE06+rVV10": 3.78, "rev-vdW-DF2": 3.82, "RPBE": 3.94}, "barrier_from_below_eV": {"r²SCAN+rVV10": 2.07, "HSE06+rVV10": 1.91, "rev-vdW-DF2": 1.9, "RPBE": 2.02}, "binding_energy_eV": {"r²SCAN+rVV10": 4.05, "HSE06+rVV10": 4.14, "rev-vdW-DF2": 3.36, "RPBE": 2.87}, "top_over_the_free_atom_eV": {"r²SCAN+rVV10": -0.07, "HSE06+rVV10": -0.36, "rev-vdW-DF2": 0.46, "RPBE": 1.06}, "deepest_minimum_over_the_solid_metal_eV": {"r²SCAN+rVV10": -1.81}, "top_over_the_solid_metal_eV": {"r²SCAN+rVV10": 2.17}, "deepest_minimum_over_an_adatom_on_the_perfect_sheet_eV": {"r²SCAN+rVV10": -2.65, "HSE06+rVV10": -2.75, "rev-vdW-DF2": -2.41, "RPBE": -2.42}, "top_over_an_adatom_on_the_perfect_sheet_eV": {"r²SCAN+rVV10": 1.33, "HSE06+rVV10": 1.03, "rev-vdW-DF2": 1.41, "RPBE": 1.52}}, "agreement": {"barrier_from_above": "The 4 functionals span 0.20 eV (5% of r²SCAN+rVV10's value), and agree on the sign.", "binding_energy": "The 4 functionals span 1.27 eV (31% of r²SCAN+rVV10's value), and agree on the sign.", "top_over_the_free_atom": "The 4 functionals span 1.42 eV, and differ in sign."}, "rates": {"about": "log₁₀ of the passages a second of an atom at the upper landing, by Arrhenius's law with an assumed, and not calculated, attempt frequency of 10¹³ per second. It leaves out getting away on the far side, and the atom's leaving by easier ways.", "at_100_C": {"r²SCAN+rVV10": -40.8, "HSE06+rVV10": -38.1, "rev-vdW-DF2": -38.6, "RPBE": -40.2, "spread_in_decades": 2.7}, "at_400_C": {"r²SCAN+rVV10": -16.8, "HSE06+rVV10": -15.3, "rev-vdW-DF2": -15.6, "RPBE": -16.5, "spread_in_decades": 1.5}}, "landing_from_above": {"height_A": 2.44, "nearest_neighbours_A": {"Mo": [3.14, 3.14, 3.14]}, "guest_hirshfeld_moment_muB": 0.15, "guest_bader_charge_e": 1.4, "largest_move_of_a_sheet_atom_A": 0.12, "cell_moment_muB": {"r²SCAN+rVV10": 2.0, "HSE06+rVV10": 2.0, "rev-vdW-DF2": 2.0, "RPBE": 2.0}, "highest_filled_and_lowest_empty_level_from_the_upper_vacuum_eV": {"r²SCAN+rVV10": [-4.53, -3.63], "HSE06+rVV10": [-4.91, -3.51]}}, "landing_from_below": {"height_A": -3.71, "nearest_neighbours_A": {"Te": [2.92, 2.94, 2.94]}, "guest_hirshfeld_moment_muB": 0.01, "guest_bader_charge_e": 1.43, "largest_move_of_a_sheet_atom_A": 0.18, "cell_moment_muB": {"r²SCAN+rVV10": 2.0, "HSE06+rVV10": 2.0, "rev-vdW-DF2": 2.0, "RPBE": 2.0}, "highest_filled_and_lowest_empty_level_from_the_upper_vacuum_eV": {"r²SCAN+rVV10": [-4.66, -3.93], "HSE06+rVV10": [-5.08, -3.98]}}, "top_of_the_path": {"height_A": -1.13, "nearest_neighbours_A": {"Te": [2.69, 2.83, 2.94, 3.02], "Mo": [2.9, 3.17]}, "guest_hirshfeld_moment_muB": 0.05, "guest_bader_charge_e": 1.28, "sheet_bonds_opened": ["Mo–Te from 2.73 to 3.88 Å", "Mo–Te from 2.71 to 5.53 Å"], "sheet_bonds_made": ["Mo–Mo from 3.49 to 2.62 Å", "Mo–Te from 4.29 to 2.80 Å", "Mo–Te from 4.34 to 2.82 Å"], "largest_move_of_a_sheet_atom_A": 1.68, "cell_moment_muB": {"r²SCAN+rVV10": 0.0, "HSE06+rVV10": 0.0, "rev-vdW-DF2": 0.0, "RPBE": 0.0}, "highest_filled_and_lowest_empty_level_from_the_upper_vacuum_eV": {"r²SCAN+rVV10": [-4.85, -4.39], "HSE06+rVV10": [-5.16, -4.4]}, "energy_of_bending_the_sheet_alone_eV": 4.28}, "path": {"about": "From above to below, in r²SCAN+rVV10, without the finer mesh. Energies count from the landing from above, and the images' include the smearing's entropy.", "steps": [{"minimum_eV": 0.0, "height_A": 2.44, "nearest_neighbours_A": {"Mo": [3.14, 3.14, 3.14]}}, {"hop": "not climbed, as it looked far lower than the highest"}, {"minimum_eV": 1.57, "height_A": 2.47, "nearest_neighbours_A": {"Te": [3.08, 3.15, 3.19], "Mo": [3.13, 3.19]}}, {"hop": "climbed", "top_eV": 3.93, "images_height_A": [2.47, 1.77, 0.72, 0.05, -0.34, -1.13, -1.86, -3.01, -3.74], "images_eV": [1.57, 2.17, 3.06, 3.24, 3.54, 3.93, 3.7, 3.33, 2.74], "images_cell_moment_muB": [0.0, 0.0, 0.0, 0.0, 0.0, 0.0, 0.0, 0.0, 0.0]}, {"minimum_eV": 2.74, "height_A": -3.74, "nearest_neighbours_A": {"Te": [2.88, 2.94, 2.94]}}, {"hop": "climbed", "top_eV": 2.9, "images_height_A": [-3.74, -3.69, -3.71, -3.73, -3.71], "images_eV": [2.74, 2.9, 2.38, 2.1, 1.92], "images_cell_moment_muB": [0.0, 0.0, 0.0, 2.0, 2.0]}, {"minimum_eV": 1.92, "height_A": -3.71, "nearest_neighbours_A": {"Te": [2.92, 2.94, 2.94]}}], "crosses_this_far_from_the_axis_A": 2.1, "higher_paths_tops_eV": [4.04]}, "structures": {"about": "Cartesian positions in Å, from r²SCAN+rVV10, of the guest and of 24 of the sheet's atoms about its way.", "cell": [[15.928, 3.065, 0.0], [-10.619, 12.261, 0.0], [0.0, 0.0, 18.0]], "empty": ["Mo -1.62 0.94 -0.09", "Te 0.00 0.00 -2.02", "Mo -3.53 4.06 0.01", "Te -1.71 2.95 1.76", "Te -1.78 3.03 -1.82", "Mo 1.62 0.93 -0.09", "Te 3.41 0.00 1.76", "Te 3.51 0.03 -1.82", "Mo 0.00 4.03 -0.03", "Te 1.71 2.94 1.76", "Te 1.78 3.02 -1.81", "Te -5.26 -3.04 1.79", "Te -5.30 -3.06 -1.78", "Mo -3.49 -2.02 -0.03", "Te -1.70 -2.95 1.76", "Te -1.73 -3.06 -1.82", "Mo -5.28 1.03 0.02", "Te -3.40 0.01 1.76", "Te -3.51 0.03 -1.81", "Te -5.29 3.06 1.82", "Te -5.32 3.07 -1.76", "Mo -0.01 -1.87 -0.09", "Te 1.69 -2.94 1.76", "Te 1.72 -3.06 -1.81"], "landing_from_above": ["Ca 0.00 0.00 2.30", "Mo -1.72 1.00 -0.13", "Te 0.00 0.00 -1.95", "Mo -3.52 4.07 0.02", "Te -1.70 2.98 1.77", "Te -1.77 3.08 -1.84", "Mo 1.72 0.99 -0.13", "Te 3.43 -0.01 1.77", "Te 3.56 -0.01 -1.84", "Mo 0.00 4.07 -0.02", "Te 1.71 2.97 1.77", "Te 1.78 3.08 -1.84", "Te -5.29 -3.05 1.79", "Te -5.33 -3.07 -1.78", "Mo -3.53 -2.04 -0.02", "Te -1.72 -2.96 1.77", "Te -1.78 -3.08 -1.84", "Mo -5.28 1.02 0.02", "Te -3.43 -0.01 1.77", "Te -3.56 0.00 -1.84", "Te -5.29 3.06 1.82", "Te -5.31 3.07 -1.76", "Mo 0.00 -1.99 -0.13", "Te 1.72 -2.97 1.77", "Te 1.78 -3.08 -1.84"], "landing_from_below": ["Ca -1.81 1.04 -3.84", "Mo -1.73 1.00 -0.19", "Te 0.08 -0.05 -1.89", "Mo -3.55 4.09 0.00", "Te -1.70 2.95 1.71", "Te -1.77 3.17 -1.82", "Mo 1.75 1.05 -0.13", "Te 3.42 0.02 1.76", "Te 3.58 0.00 -1.83", "Mo 0.05 4.11 -0.04", "Te 1.73 2.98 1.77", "Te 1.81 3.11 -1.86", "Te -5.29 -3.07 1.81", "Te -5.35 -3.11 -1.79", "Mo -3.54 -2.09 -0.03", "Te -1.72 -2.98 1.77", "Te -1.78 -3.11 -1.86", "Mo -5.32 1.03 0.00", "Te -3.41 -0.01 1.71", "Te -3.63 -0.06 -1.82", "Te -5.28 3.05 1.81", "Te -5.33 3.08 -1.78", "Mo -0.03 -2.04 -0.13", "Te 1.69 -2.97 1.76", "Te 1.79 -3.10 -1.82"], "top_of_the_path": ["Ca -2.62 0.96 -1.41", "Mo -0.23 1.89 -0.04", "Te 0.18 -0.06 -1.94", "Mo -3.55 4.27 -0.01", "Te -1.76 3.19 1.78", "Te -1.61 3.57 -1.85", "Mo 2.05 0.80 -0.09", "Te 3.51 -0.10 1.91", "Te 3.69 -0.09 -1.94", "Mo 0.05 4.50 0.10", "Te 1.63 2.87 1.82", "Te 1.73 3.07 -1.68", "Te -5.29 -3.03 1.74", "Te -5.53 -3.33 -1.82", "Mo -3.65 -2.19 -0.27", "Te -1.77 -2.90 1.64", "Te -1.72 -3.14 -1.91", "Mo -5.54 0.81 -0.20", "Te -3.37 0.02 1.27", "Te -4.41 -0.63 -2.64", "Te -5.26 2.90 1.65", "Te -5.28 3.02 -1.82", "Mo 0.09 -2.06 -0.16", "Te 1.70 -3.00 1.78", "Te 1.82 -3.15 -1.85"]}, "run_times": ["relaxation with r²SCAN+rVV10 in our DFT code (3 atoms): 9 s on 8 vCPUs (AMD EPYC).", "starting structures, relaxed by the learned potential PET-MAD-S 1.6 (62 atoms): 33 s on 4 vCPUs (AMD EPYC).", "r²SCAN+rVV10 relaxations in our DFT code, with searches for lower electronic states, 24 runs (62 to 63 atoms): 121 to 1,294 s each on 16 vCPUs (AMD EPYC, AMD EPYC 9755, Intel Xeon).", "a search for resting places and paths, by the learned potential PET-MAD-S 1.6 (63 atoms): 929 s on 8 vCPUs (Intel Xeon).", "r²SCAN+rVV10 climbing elastic band in our DFT code, with a search for lower electronic states at its top, 4 runs (63 atoms): 2,396 to 4,421 s each on 16 vCPUs (AMD EPYC).", "single points in our DFT code, with searches for lower electronic states, by r²SCAN+rVV10, rev-vdW-DF2, RPBE, 5 runs (1 to 63 atoms): 50 to 2,661 s each on 16 vCPUs (AMD EPYC, AMD EPYC 9755, Intel Xeon).", "HSE06+rVV10 single point in our DFT code, started from r²SCAN+rVV10's, with searches for lower electronic states, 4 runs (1 to 63 atoms): 21 to 93 s each on one H100.", "single points in our DFT code, with searches for lower electronic states, by r²SCAN+rVV10 (62 atoms): 930 s on 16 vCPUs (AMD EPYC 9755).", "HSE06+rVV10 single point in our DFT code, started from r²SCAN+rVV10's, with searches for lower electronic states (62 atoms): 49 s on one H200.", "r²SCAN+rVV10 relaxation of the solid metal in our DFT code (1 atoms): 23 s on 8 vCPUs (AMD EPYC)."]}